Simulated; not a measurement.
{"formula": "SrAgAlF6", "space_group": "P-31c", "property": "spin–orbit splittings at the band edges", "method": {"name": "r²SCAN with spin–orbit coupling", "program": "dft", "known_error": "In our tests on 11 semiconductors with no atom heavier than tellurium, r²SCAN's split-off energies were typically 5% under the measured ones (in Carrier and Wei, arXiv:cond-mat/0403409), while its gaps are usually too narrow, and its spin splittings have had only one test against measurement (Sakano et al., arXiv:1205.3005)."}, "notes": ["The bands, and so the gap, were made self-consistent with spin–orbit coupling, with no atom moved.", "The crystal has an inversion, which with time reversal keeps every level twofold, so no band's spins are split.", "The remaining notes are on the crystal's structure and ground state.", "r²SCAN puts Cu's and Ag's filled d levels too high, so such a compound's gap is typically 1 to 2 eV too narrow, and can close."], "structure": {"cell": {"a": 5.661, "c": 9.487}, "sites": [["Ag", "2c", "1/3", "2/3", 0.25], ["Sr", "2b", 0, 0, 0], ["Al", "2d", "2/3", "1/3", 0.25], ["F", "12i", 0.0791, 0.3972, 0.6395]], "relaxed_in": "r²SCAN", "starting_structure": "a calculated one from the Open Quantum Materials Database"}, "values": {"r²SCAN_gap_without_the_coupling_eV": 3.56, "r²SCAN_gap_with_the_coupling_eV": 3.47, "valence_top_at": "Γ", "conduction_bottom_at": "Γ", "valence_spin_splitting_meV": 0, "valence_spin_splitting_coefficient_α_eV_Å": 0, "conduction_spin_splitting_meV": 0, "conduction_spin_splitting_coefficient_α_eV_Å": 0}, "ground_state": {"method": "r²SCAN", "program": "dft", "energy_above_hull_meV_per_atom": 45, "magnetic_order": "none"}, "notes_on_the_results": {"notes": ["Without the coupling, neither edge is a threefold level that lies clear of the other bands, so no split-off energy is given."]}, "run_times": {"this_property": ["r²SCAN+SOC single point with band energies (18 atoms, 48 k-points, with a search for the band edges over many further k-points): 13 s on 16 vCPUs (AMD EPYC)."]}}